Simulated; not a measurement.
{"formula": "PdAl2", "space_group": "Pnma", "property": "optical response and colour of a metal", "method": {"name": "r²SCAN", "program": "dft", "known_error": "In our tests on 21 metals, its reflectance near 633 nm missed the measured one by 4 percentage points in the median, but by 19 to 28 in copper, TiN and AuAl₂, and in an earlier test by 38 in VN."}, "notes": ["The spectrum is that of independent particles, without local fields or spin–orbit coupling. The free electrons' damping isn't calculated, but taken as 0.1 eV. The transitions between bands are smeared by 0.1 eV, and their lifetimes, which would smooth peaks and dips, are left out.", "A reflectance is a flat surface's at normal incidence, and the colour is that of its mirror reflection in daylight. They and ε are means over polarisations. The film is free-standing and has that mean ε, and the sunlight is AM1.5G. The sphere is far smaller than the wavelength, and a value for a range is a mean over photon energy.", "The lowest plasmon is taken as the first energy at which ε₁ rises through zero with an ε₂ under 2, or under 5 if that zero is sharp. The strongest peak of energy loss can lie far higher. Over 8 eV ε₁ often grazes zero, so the plasmon can be many eV wide, and another zero could have counted. Its energy hasn't been tested against measurement."], "caution": "The crystal's structure or ground state is in some doubt; see the notes after the results.", "structure": {"cell": {"a": 5.316, "b": 4.173, "c": 8.088}, "sites": [["Pd", "4c", 0.2286, 0.25, 0.153], ["Al", "4c", 0.0802, 0.25, 0.8222], ["Al", "4c", 0.1682, 0.25, 0.4682]], "relaxed_in": "r²SCAN", "starting_structure": "a calculated one from the Alexandria database"}, "values": {"unscreened_plasma_energy_of_free_electrons_eV": 4.04, "least_unscreened_plasma_energy_over_polarisations_eV": 3.77, "polarisation_of_plasmon_and_onset": "none, as they are those of the mean ε", "lowest_plasmon_eV": 17.58, "interband_onset_eV": null, "reflectance_percent": {"450 nm": 59, "550 nm": 58, "633 nm": 56, "650 nm": 56}, "permittivity_at_633_nm": {"ε1": 5.2, "ε2": 27}, "interband_ε2": {"0.5 eV": 45, "0.75 eV": 33, "1 eV": 28, "1.25 eV": 27, "1.5 eV": 28, "2 eV": 27, "3 eV": 20, "5 eV": 6.3}, "colour_CIELAB": {"L*": 81, "a*": -1, "b*": -1, "C*": 2}, "sunlight_absorbed_by_an_opaque_piece_percent": 41, "daylight_through_a_10_nm_film_percent": 16, "width_of_hyperbolic_range_eV": 0.0, "absorption_of_a_small_sphere_in_water_um2_per_um3": {"400 to 700 nm": 10, "700 to 1350 nm": 4.3}, "mean_interband_ε2_from_800_to_2500_nm": 31}, "ground_state": {"method": "r²SCAN", "program": "dft", "energy_above_hull_meV_per_atom": 51, "magnetic_order": "none"}, "notes_on_the_results": {"notes": ["The free electrons' plasma energy is 4.04 eV (4.2 along a, 4.2 along b and 3.8 along c). The mean ε₁ first rises through zero at 0.93 eV, but with an ε₂ of 31 that is too damped to count as a plasmon. The lowest zero that is sharp, or has little loss, is the plasmon at 17.58 eV.", "The mean ε₂ of the transitions between bands is already over 1 at 0.3 eV, the lowest energy that is looked at, so no onset is given. A clear window, in which it stays under 1 just above the plasmon, is looked for only where the plasmon lies under 5 eV.", "At 633 nm, by axis, ε is −2.7 + 30i along a, 8.8 + 26i along b and 9.5 + 26i along c. Depending on the polarisation, it reflects 62% along a, 54% along b and 54% along c, a contrast of 8 points.", "The absorption of a small sphere of it in water has no strong, clear peak between 0.5 and 5 eV, but rises to 82 μm² per μm³ by 5 eV. The sphere's plasmon needs ε₁ near −3.5 and a small ε₂.", "From 1.81 eV to 2.76 eV, ε₁ is negative for one polarisation and positive for another, and that is the widest of several such stretches. But to count as hyperbolic it has to be larger in size than ε₂ in both, and no such range is 0.05 eV wide. Within that stretch it comes nearest at 2.29 eV, where ε is −6.1 + 25i along a, 4.1 + 28i along b and 7.1 + 28i along c.", "The remaining notes are on the crystal's structure and ground state.", "Another structure of this formula, one from the Materials Project in space group Fm-3m, lies 12 meV per atom below the crystal."]}, "run_times": {"this_property": ["r²SCAN single point with independent-particle optics (12 atoms, 336 k-points, 168-point k-mesh for the optics, 125 bands, k·p interpolation between the k-points): 56 s on 4 vCPUs (AMD EPYC)."]}}